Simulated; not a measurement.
{"molecule": "BH(NHMe)2", "what": "The cross section and rate for the ionisation of bis(methylamino)borane by electrons, with its polarisability, in the gas", "formula": "C2H9BN2", "ligands": {"NHMe": "methylamido"}, "about": "Each species is calculated as one molecule in vacuum, in its lowest form found. Molecules are chosen to fill series, and some have never been made.", "series": ["The ions of MH(NHMe)2, in the gas", "The ions of BHX2, in the gas", "The ions of BH₃₋ₙ(NHMe)ₙ, in the gas"], "method": {"structure": "The lowest form found of the neutral, a singlet, from starts that the learned potential OrbMol-v2 proposed. It was relaxed in ωB97X-D3(BJ), in PySCF.", "cross_section": "The binary-encounter-Bethe (BEB) model of Kim and Rudd (Phys. Rev. A 50, 3954), a formula with no fitted constant, on the binding and kinetic energies of Hartree–Fock orbitals from PySCF 2.15.1. Those are in def2-TZVP. The level with the largest share (100%) of the orbital that ωB97X-D3(BJ)'s ion lacks is moved to ωB97M-V's vertical ionisation energy, as is any that lies above that, and the others keep Hartree–Fock's energies, which are often too deep. The rates depend strongly on those levels, so they're rougher than the peak. It's the total over all the ions that a collision gives, but leaves out excitation followed by autoionisation. Orbitals of like energies are listed together.", "on_G₀W₀'s_levels": "The same sum, on ωB97X-D3(BJ)'s orbitals in that basis, with their binding energies from PySCF's G₀W₀ (density-fitted, by analytic continuation), and with no level moved. Each estimates a band of the photoelectron spectrum, without spin–orbit coupling, though beyond about 20 eV a real band often breaks up into satellites. Levels that DFT puts deeper than 40 eV only keep DFT's energies, and are marked so. A level's make-up is Löwdin's, in the free atoms' orbitals.", "dipole_and_polarisability": "ωB97M-V without its VV10 term, in PySCF, with all electrons in x2c-TZVPPall and diffuse functions. The polarisability is the electronic part alone, from the dipole in small static fields."}, "checks_against_measurements": ["On 13 measured peak cross sections of main-group molecules (etchants, CO2 and halides of Si, Ga, Ge and Sn), BEB on Hartree–Fock's levels is off by a mean of 1.54 Å² (20.6%), and it misses the limits that were set beforehand (20% in values, 50% in their differences, and 85% of those with the right sign). Its mean signed error is -9.8%, and its largest is 3.71 Å². Its differences between related molecules are 38% off, and 10 of the 11 that are clearly not zero have the right sign. On those 13, BEB on G₀W₀'s levels is off by 22.7%, and misses the limits too. On 7 more (alcohols, oxides of nitrogen and C2H2), which are too few to judge, the two are off by 12.5% and 20.6%, or 16.1% and 19.5% with a rough value for SiMe4.", "The rates, and the cross sections away from the peak, aren't checked.", "On 240 measured photoelectron bands up to 20 eV, of 50 small closed-shell molecules with no metal (matched in order), G₀W₀ is off by a mean of 0.24 eV (1.6%) and at most 1.0 eV, which passes the limit of 3% that was set beforehand. On 58 measured first bands of closed shells, many with heavy atoms, G₀W₀ is off by a mean of 0.15 eV (1.3%) and at most 0.5 eV, which passes the limit of 3% that was set beforehand. Radicals' aren't checked.", "On 16 measured polarisabilities (of hydrides, halides, three metallocenes and OsO4), ωB97M-V is off by a mean of 0.31 Å³ (3.6%), which passes the limit of 6% that was set beforehand, as do its trends. It had no case like this one, so this counts as unchecked."], "vertical_ionisation_energy_eV": {"ωB97M-V": 8.5, "PBE0-D3(BJ)": 8.24, "r²SCAN-D4": 8.06, "B2GP-PLYP-D3(BJ)": 8.45, "CCSD(T)": 8.55}, "Hartree–Fock_orbitals_[binding_eV,kinetic_eV,electrons]": [[9.5, 43.1, 2, "moved to the ionisation energy"], [11.3, 35.7, 2], [12.9, 28.5, 2], [13.8, 34.7, 2], [14.5, 29.7, 2], [15.6, 39.9, 2], [15.7, 27.1, 2], [16.1, 26.9, 2], [16.7, 36.6, 2], [18.3, 32.8, 2], [19.4, 35.9, 2], [24.5, 38.4, 4], [31.4, 49.4, 2], [32.3, 47.9, 2], [206.1, 296.5, 2], [306.1, 436.0, 4], [422.6, 601.8, 4]], "BEB_cross_section_Å²": {"10 eV": 0.244, "12 eV": 0.629, "15 eV": 1.57, "20 eV": 4.08, "30 eV": 8.09, "50 eV": 11.6, "70 eV": 12.4, "100 eV": 12.1, "200 eV": 9.69, "500 eV": 5.71, "1000 eV": 3.47}, "its_peak": {"eV": 76, "Å²": 12.4}, "BEB_rate_coefficient_for_Maxwellian_electrons_m³_per_s": {"kT = 2 eV": {"value": 3.5e-16, "with_the_methods'_highest_and_lowest_ionisation_energies": [3.4e-16, 4.4e-16]}, "kT = 3 eV": {"value": 2.5e-15, "with_the_methods'_highest_and_lowest_ionisation_energies": [2.5e-15, 2.9e-15]}, "kT = 5 eV": {"value": 1.5e-14, "with_the_methods'_highest_and_lowest_ionisation_energies": [1.5e-14, 1.7e-14]}, "kT = 10 eV": {"value": 8.2e-14, "with_the_methods'_highest_and_lowest_ionisation_energies": [8.1e-14, 8.4e-14]}}, "on_G₀W₀'s_levels": {"G₀W₀_levels_[binding_eV,kinetic_eV,electrons,make-up]": [[8.7, 44.6, 2, "85% N 2p"], [10.6, 35.8, 2, "56% N 2p"], [12.2, 28.9, 2, "44% H 1s, 28% B 2p"], [13.0, 36.3, 2, "35% H 1s, 34% C 2p"], [13.8, 30.6, 2, "46% C 2p, 39% H 1s"], [14.6, 40.5, 2, "42% N 2p, 34% C 2p"], [14.9, 27.4, 4, "52% C 2p, 28% H 1s"], [15.6, 37.7, 2, "41% N 2p, 29% C 2p"], [17.0, 33.3, 2, "44% N 2p, 23% C 2p"], [17.8, 36.4, 2, "54% N 2p, 20% H 1s"], [21.9, 39.5, 2, "33% H 1s, 31% C 2s"], [22.1, 39.7, 2, "34% C 2s, 32% H 1s"], [27.1, 50.2, 2, "49% N 2s"], [27.8, 48.5, 2, "50% N 2s"], [185.5, 296.0, 2, "99% B 1s", "DFT's"], [280.1, 435.5, 4, "99% C 1s", "DFT's"], [391.5, 601.3, 4, "100% N 1s", "DFT's"]], "BEB_cross_section_Å²": {"10 eV": 0.191, "12 eV": 0.649, "15 eV": 1.83, "20 eV": 4.79, "30 eV": 9.18, "50 eV": 12.8, "70 eV": 13.6, "100 eV": 13.2, "200 eV": 10.5, "500 eV": 6.15, "1000 eV": 3.73}, "its_peak": {"eV": 74, "Å²": 13.6}, "BEB_rate_coefficient_for_Maxwellian_electrons_m³_per_s": {"kT = 2 eV": 3.7e-16, "kT = 3 eV": 2.8e-15, "kT = 5 eV": 1.8e-14, "kT = 10 eV": 9.2e-14}, "agreement": "Its first level, at 8.72 eV, is 3% above ωB97M-V's vertical ionisation energy. Its peak is 10% above that on Hartree–Fock's levels, and its rate at kT = 3 eV is 11% above theirs."}, "in_ωB97M-V": {"dipole_moment_D": 1.26, "mean_polarisability_Å³": 8.95}, "atoms_in_ωB97X-D3(BJ)_Å": "B 0.000 0.000 0.000; H -0.905 0.464 -0.643; C 0.808 -1.924 1.454; N -0.188 -1.244 0.648; H 1.121 -1.313 2.320; H 1.712 -2.169 0.868; H 0.407 -2.870 1.848; H -1.071 -1.713 0.558; C 1.495 1.986 -0.544; N 1.219 0.710 0.086; H 2.334 1.923 -1.260; H 1.738 2.770 0.195; H 0.604 2.313 -1.099; H 1.987 0.335 0.619", "run_times": ["ωB97X-D3(BJ) relaxations of a neutral species, with its vibrations, and its single points in four functionals and with spin–orbit coupling, and its ions at that structure, its Hartree–Fock orbitals and its dipole in small fields, in PySCF (14 atoms): 425 s on 4 vCPUs (AMD EPYC).", "ωB97X-D3(BJ) single points of a neutral and its cation, with the neutral's Hartree–Fock orbitals and G0W0 levels, in PySCF (14 atoms): 24 s on 4 vCPUs (Intel Xeon)."]}